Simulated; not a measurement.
{"formula": "HoPt3", "space_group": "Pm-3m", "property": "relaxed structure and ground state", "method": {"name": "RPBE", "program": "our DFT code", "in_general": "The crystal is relaxed with density functional theory in our DFT code, a plane-wave PAW code, using RPBE, a GGA functional, with spin. DFT starts from a learned potential's guess (PET-MAD or PET-OMat) where that lies near the starting structure, and from the starting structure too where the guess goes far. A few collinear magnetic orders are tried wherever a moment survives, and the relaxation keeps the starting symmetry unless such an order lowers it. All this is at 0 K, for perfectly ordered crystals, without zero-point energy, spin–orbit coupling, a Hubbard U or long-range dispersion forces.", "caveats": ["Holding 4f in the core can leave false steps in formation energy against La and Lu, which keep it in the valence. We haven't measured them in RPBE. A frozen 4f shell overstates the lanthanides' contraction. In our r²SCAN tests against measured cells, insulators' volumes were typically 2% too large with Pr or Nd and 1 to 2% too small with Dy to Tm, against 0.5% too large with Y, La or Lu.", "Our PAW files hold the 4f electrons of Ho in the core, as those of a trivalent ion, so its 4f moments and levels are left out unless a method treats that shell by name."]}, "notes": ["Ho is calculated as trivalent, with its 4f electrons held in the core, so their moment and levels are left out. Its PAW file is pslibrary's, regenerated by Quantum ESPRESSO 7.5's atomic code with an added f projector that was set by agreement with VASP.", "Holding 4f in the core can leave false steps in formation energy against La and Lu, which keep it in the valence. We haven't measured them in RPBE. A frozen 4f shell overstates the lanthanides' contraction. In our r²SCAN tests against measured cells, insulators' volumes were typically 2% too large with Pr or Nd and 1 to 2% too small with Dy to Tm, against 0.5% too large with Y, La or Lu."], "structure": {"cell": {"a": 4.139}, "sites": [["Ho", "1a", 0, 0, 0], ["Pt", "3c", 0, 0.5, 0.5]], "relaxed_in": "RPBE", "starting_structure": "a measured one from the Crystallography Open Database", "before_relaxation": {"space_group": "Pm-3m", "cell": {"a": 4.058}, "sites": [["Ho", "1a", 0, 0, 0], ["Pt", "3c", 0, 0.5, 0.5]]}}, "values": {"volume_Å3_per_atom": 17.72, "density_g_per_cm3": 17.57, "formation_energy_eV_per_atom": -1.009, "band_gap_eV": 0.0, "magnetic_order_without_4f_moments": "none"}, "measured": ["Measured at an unlisted temperature: a = 4.058 Å (Moriarty et al., Acta Crystallographica 19, 285, 1965; COD 2310228). The relaxed volume is 6.1% larger."], "notes_on_the_results": {"notes": ["Relaxed HoPt₃: space group Pm-3m, 4 atoms in the primitive cell, 17.72 Å³ per atom, 17.57 g/cm³", "Neighbours: Ho has 12 Pt at 2.93 Å [cuboctahedron]. Pt has 4 Ho at 2.93 Å and 8 Pt at 2.93 Å [cuboctahedron].", "Formation energy: −1.009 eV per atom, from hcp Ho (space group P6_3/mmc) and fcc Pt (space group Fm-3m).", "Magnetism: no moments. No lower state came from starting with parallel spins. Ho's 4f moment is left out, since its 4f electrons are held in the core.", "Band gap (RPBE): none, so it is a metal. The density of states at the Fermi level, averaged over about 0.1 eV, is 0.82 per eV per atom."]}, "run_times": {"this_calculation": ["Our DFT code, RPBE single point, 4 runs (4 atoms): from 2 s (500 k-points, light settings) to 6 s (500 k-points, spin-polarised, light settings) on 4 vCPUs (Intel Xeon), summing to 15 s.", "Our DFT code, RPBE relaxation, 2 runs (4 atoms): 15 s (9×9×9 k-mesh, 6 steps) and 27 s (3,456 k-points, 4 steps) on 4 vCPUs (Intel Xeon).", "Our DFT code, RPBE single point with band energies (4 atoms, 686 k-points, bands at 118 k-points): 6 s on 4 vCPUs (Intel Xeon).", "Together these used 4.2 vCPU-minutes."]}}